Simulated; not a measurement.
{"formula": "Pd12InBi3", "space_group": "P4/mmm", "property": "Bader charges", "method": {"name": "r²SCAN, with Bader's analysis of the density", "program": "our DFT code", "known_error": "In our tests on over 100 crystals, our DFT code's and VASP's mean charges of an element differed by 0.01 e in the median, and by about 0.3 e at most, in perchlorates, where our DFT code's match a calculation with all the electrons."}, "notes": ["Sites are numbered by element in the order of the structure's list, and are given only where an element's atoms differ by 0.05 e or more.", "A Bader charge is not an oxidation state: in a salt it's usually smaller, and in an alloy it also counts how the atoms share the space.", "Our own script averages the atoms' charges, and gives any maximum of the density on a bond between two like atoms of a non-metal or metalloid to those atoms.", "Electrons between the atoms, as in an electride, count as an atom's unless the density has a maximum there.", "The values leave out spin–orbit coupling."], "values": {"mean_charges_e": {"Pd": -0.24, "In": 0.82, "Bi": 0.68}, "charges_of_unlike_sites_e": {"Pd1": -0.26, "Pd2": -0.22, "Pd3": -0.23, "Pd4": -0.27, "Pd5": -0.21}, "mean_basin_volumes_Å3": {"Pd": 16.6, "In": 14.9, "Bi": 18.7}}, "structure": {"cell": {"a": 4.082, "c": 16.232}, "sites": [["Pd", "1a", 0, 0, 0], ["Pd", "1b", 0, 0, 0.5], ["Pd", "2g", 0, 0, 0.2497], ["Pd", "4i", 0, 0.5, 0.1204], ["Pd", "4i", 0, 0.5, 0.3736], ["In", "1c", 0.5, 0.5, 0], ["Bi", "1d", 0.5, 0.5, 0.5], ["Bi", "2h", 0.5, 0.5, 0.2434]], "relaxed_in": "r²SCAN", "starting_structure": "a calculated one from the Alexandria database"}, "ground_state": {"method": "r²SCAN", "program": "our DFT code", "energy_above_hull_meV_per_atom": 11, "magnetic_order": "none"}, "run_times": {"this_property": ["Our DFT code, r²SCAN single point with Bader charges (16 atoms, 768 k-points): 27 s on 16 vCPUs (AMD EPYC)."]}}